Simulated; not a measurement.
{"layers_of": "C2H5", "formula": "C2H5", "series": "Only the coverage changes.", "face": "Ru(0001)", "about": "Part of a network of reactions for the thermal atomic layer deposition of Ru on itself. The slab was cut from the crystal at rev-vdW-DF2's lattice (a = 2.711, c = 4.276 Å), and is 6.4 Å thick, with its lowest 50% of atoms held. In rev-vdW-DF2's tests of this slab with Cl, CO and an adatom, a finer k-mesh than the energies' moved an energy of adsorption by up to 0.01 eV (0.5%), a wider cell (where the site was the same) by 0.01 eV (0.6%), and more held layers by 0.07 eV (3.3%), where the percentages are of those energies' mean size.", "method": "Plane-wave PAW DFT in our DFT code. rev-vdW-DF2 made the structures and vibrations, from starts that learned potentials proposed, and r²SCAN+rVV10, optB88-vdW and RPBE are single points on those structures. optB88-vdW is close kin to rev-vdW-DF2, so their agreement shows little. RPBE has no dispersion, so it binds large fragments too weakly, to the slab and to each other. A star marks what is adsorbed. Energies are electronic, with no zero-point energy unless they say so. PET-MAD ran with D3 dispersion. The slab is Ru64, with its lowest 32 atoms held, in a cell of 1.02 nm² by 25 Å, with a dipole correction. Its k-mesh is 2×2 shifted for structures and 3×3 shifted for energies, which are extrapolated from a Gaussian smearing of 0.2 eV. Each energy had a search for lower electronic states. rev-vdW-DF2's also tested for a magnet, and the other methods have spin only where it found one. Each layer is the lowest that was found with every copy whole and touching the slab, and with no atom of the slab over about 1.8 Å from its site. It has to repeat with the cell, so an order that doesn't fit is missed. Copies may not come within bonding distance, of about 1.25 single bonds, except by metal, Si or B atoms, or as bare P. Nothing here tests a layer against breaking up, or against a compound of the film.", "known_errors": ["Against 9 binding energies of H, O and small molecules on Ru, Rh and Ir, derived from measurements, the mean absolute error was 0.33 eV (29% of the mean size) in rev-vdW-DF2, 0.49 (43%) in r²SCAN+rVV10, 0.33 (29%) in optB88-vdW and 0.29 (25%) in RPBE. In rev-vdW-DF2, all of them were too strong. RPBE's error is mostly that of NH₃ and two alkanes, which it binds too weakly or not at all. In rev-vdW-DF2, 7 differences between them of over 0.2 eV (0.61 on average) were 25% off, and 100% had the right sign. So rev-vdW-DF2 missed our pass mark (0.2 eV and 25%, with differences under 50% off and 85% right in sign). Trends between faces are barely tested. No measured case had a halogen, a precursor or a large ligand, or was on Mo or a compound.", "Against the 7 densest layers seen in vacuum on Ru and Rh, the mean absolute error was 0.10 of a layer (17% of the mean size) in rev-vdW-DF2, 0.14 (23%) in r²SCAN+rVV10, 0.10 (17%) in optB88-vdW and 0.08 (14%) in RPBE. Ours end where one more molecule binds by under 30 kT, partly at assumed temperatures, and Cl's and Br's were 56% and 31% too dense in rev-vdW-DF2, though slow sticking may limit the measured ones. Against 2 measured falls of binding with coverage on Ru, the mean absolute error was 0.18 eV (41% of the mean size) in rev-vdW-DF2, 0.15 (34%) in r²SCAN+rVV10, 0.18 (40%) in optB88-vdW and 0.07 (16%) in RPBE. So rev-vdW-DF2 met our pass mark (20% in the layers, and 0.2 eV and 50% in the falls). No measured case was of a large ligand, or on Mo or a compound.", "For 42 random fragments and faces, a search twice as long from another seed differed by 0.010 eV a copy on average over 216 counts (4% of their mean change with coverage), and 0.24 at worst, where no atom of the slab had moved by over 0.8 Å. Where one had, it was 0.037 eV a copy on average over 69 counts (11% of their mean change with coverage), and 0.23 at worst.", "In 54 random cases with no spin in the narrower cells, VASP's r²SCAN+rVV10 gave the changes in a copy's mean energy with coverage within 0.011 eV of this program's on average (2.4% of their mean size), and 0.05 eV at worst."], "search": "At each count the learned potential PET-MAD began 80 to 96 relaxations, of ordered and random arrangements and of changes to the lowest. Another learned potential also ranked the lowest, with short anneals. DFT relaxed up to 5 of each count, and a lower one may exist.", "reaction": "2 CH4(g) → C2H5* + 1.5 H2(g)", "how_to_read": "A further copy's energy is the mean for those added since the row before. Structures have z from the clean slab's highest atom, and leave out H. Distances between copies leave out H.", "clean_face_in_rev-vdW-DF2": {"sides_Å": [[10.84, 0.0], [-5.42, 9.39]], "repeats_of_its_smallest_cell": 16, "work_function_eV": 5.3, "highest_atoms_Å": "Ru 0.01 1.56 -2.06; Ru -1.35 3.91 -2.06; Ru -2.70 6.26 -2.06; Ru -4.06 8.60 -2.06; Ru 2.72 1.56 -2.06; Ru 1.36 3.91 -2.06; Ru 0.01 6.26 -2.06; Ru -1.35 8.60 -2.06; Ru 5.43 1.56 -2.06; Ru 4.07 3.91 -2.06; Ru 2.72 6.26 -2.06; Ru 1.36 8.60 -2.06; Ru 8.14 1.56 -2.06; Ru 6.78 3.91 -2.06; Ru 5.43 6.26 -2.06; Ru 4.07 8.60 -2.06; Ru 1.36 0.78 0.00; Ru 0.00 3.13 0.00; Ru -1.35 5.48 0.00; Ru -2.71 7.82 0.00; Ru 4.07 0.78 0.00; Ru 2.71 3.13 0.00; Ru 1.36 5.48 0.00; Ru 0.00 7.82 0.00; Ru 6.78 0.78 0.00; Ru 5.42 3.13 0.00; Ru 4.07 5.48 0.00; Ru 2.71 7.82 0.00; Ru 9.49 0.78 0.00; Ru 8.13 3.13 0.00; Ru 6.78 5.48 0.00; Ru 5.42 7.82 0.00"}, "layers": [{"copies": 1, "per_nm²": 1.0, "each_further_copy_eV": {"rev-vdW-DF2": 0.74, "r²SCAN+rVV10": 0.72, "optB88-vdW": 0.83, "RPBE": 1.64, "range": "0.92 eV, 94% of their mean size (0.11 eV without RPBE)", "signs": "agree"}, "in_rev-vdW-DF2": {"copies_by_their_bonds": {"C to 3 Ru; H to 1 Ru (×2)": 1}, "bonds_to_the_slab_Å": {"C–Ru": "2.18 to 2.38", "H–Ru": "1.95 to 1.96"}, "mean_bader_charge_e": -0.26, "work_function_eV": 4.77, "largest_move_of_a_slab_atom_Å": 0.08, "structure_Å": "C 8.24 0.07 1.74; C 9.02 0.52 3.00"}}, {"copies": 3, "per_nm²": 2.9, "each_further_copy_eV": {"rev-vdW-DF2": 0.8, "r²SCAN+rVV10": 0.78, "optB88-vdW": 0.87, "RPBE": 1.74, "range": "0.96 eV, 92% of their mean size (0.09 eV without RPBE)", "signs": "agree"}, "mean_of_all_copies_eV": {"rev-vdW-DF2": 0.78, "r²SCAN+rVV10": 0.76, "optB88-vdW": 0.86, "RPBE": 1.71}, "in_rev-vdW-DF2": {"copies_by_their_bonds": {"C to 3 Ru; H to 1 Ru (×2)": 3}, "bonds_to_the_slab_Å": {"C–Ru": "2.17 to 2.40", "H–Ru": "1.92 to 1.97"}, "to_the_nearest_other_copy_Å": "3.99 to 4.29", "mean_bader_charge_e": -0.3, "work_function_eV": 4.01, "largest_move_of_a_slab_atom_Å": 0.1, "structure_Å": "C 6.76 8.76 1.73; C 6.76 9.60 3.02; C 8.26 4.74 1.75; C 9.04 5.17 3.00; C 1.45 7.10 1.74; C 2.22 7.54 3.00"}}, {"copies": 4, "per_nm²": 3.9, "each_further_copy_eV": {"rev-vdW-DF2": 0.9, "r²SCAN+rVV10": 0.88, "optB88-vdW": 0.92, "RPBE": 1.98, "range": "1.10 eV, 94% of their mean size (0.04 eV without RPBE)", "signs": "agree"}, "mean_of_all_copies_eV": {"rev-vdW-DF2": 0.81, "r²SCAN+rVV10": 0.79, "optB88-vdW": 0.87, "RPBE": 1.77}, "in_rev-vdW-DF2": {"copies_by_their_bonds": {"C to 3 Ru; H to 1 Ru (×2)": 3, "C to 2 Ru; H to 1 Ru": 1}, "bonds_to_the_slab_Å": {"C–Ru": "2.16 to 2.41", "H–Ru": "1.93 to 1.97"}, "to_the_nearest_other_copy_Å": "3.76 to 3.98", "mean_bader_charge_e": -0.31, "work_function_eV": 3.75, "largest_move_of_a_slab_atom_Å": 0.11, "structure_Å": "C 2.57 4.78 1.74; C 1.80 5.20 3.01; C 3.21 8.96 1.91; C 2.03 9.48 2.72; C -1.44 7.12 1.74; C -2.17 7.57 3.02; C 6.64 3.84 1.75; C 5.91 3.50 3.06"}}, {"copies": 5, "per_nm²": 4.9, "each_further_copy_eV": {"rev-vdW-DF2": 1.18, "r²SCAN+rVV10": 1.21, "optB88-vdW": 1.12, "RPBE": 2.23, "range": "1.11 eV, 77% of their mean size (0.09 eV without RPBE)", "signs": "agree"}, "mean_of_all_copies_eV": {"rev-vdW-DF2": 0.89, "r²SCAN+rVV10": 0.87, "optB88-vdW": 0.92, "RPBE": 1.86}, "in_rev-vdW-DF2": {"copies_by_their_bonds": {"C to 3 Ru; H to 1 Ru": 2, "C to 2 Ru": 1, "C to 3 Ru; H to 1 Ru (×2)": 1, "C to 1 Ru": 1}, "bonds_to_the_slab_Å": {"C–Ru": "2.16 to 2.53", "H–Ru": "1.92 to 1.96"}, "to_the_nearest_other_copy_Å": "3.56 to 3.77", "mean_bader_charge_e": -0.3, "work_function_eV": 3.69, "largest_move_of_a_slab_atom_Å": 0.1, "structure_Å": "C 2.22 2.16 1.96; C 3.35 1.58 2.80; C 9.30 2.40 1.78; C 8.46 2.72 3.03; C 5.32 4.74 1.73; C 4.65 5.17 3.05; C -3.66 7.88 2.02; C -2.95 7.01 3.07; C 1.25 6.86 1.77; C 0.99 5.98 3.01"}}, {"copies": 6, "per_nm²": 5.9, "each_further_copy_eV": {"rev-vdW-DF2": 1.13, "r²SCAN+rVV10": 1.13, "optB88-vdW": 1.1, "RPBE": 2.37, "range": "1.27 eV, 89% of their mean size (0.03 eV without RPBE)", "signs": "agree"}, "mean_of_all_copies_eV": {"rev-vdW-DF2": 0.93, "r²SCAN+rVV10": 0.91, "optB88-vdW": 0.95, "RPBE": 1.95}, "in_rev-vdW-DF2": {"copies_by_their_bonds": {"C to 3 Ru; H to 1 Ru": 2, "C to 1 Ru": 2, "C to 3 Ru; H to 1 Ru (×2)": 1, "C to 2 Ru; H to 1 Ru": 1}, "bonds_to_the_slab_Å": {"C–Ru": "2.16 to 2.50", "H–Ru": "1.89 to 2.01"}, "to_the_nearest_other_copy_Å": "3.45 to 3.60", "mean_bader_charge_e": -0.3, "work_function_eV": 3.65, "largest_move_of_a_slab_atom_Å": 0.1, "structure_Å": "C 4.16 2.17 1.75; C 4.32 1.41 3.08; C 0.83 0.94 2.17; C 0.59 2.32 2.78; C -2.64 6.43 1.75; C -2.50 7.19 3.08; C 1.21 6.89 1.76; C 1.00 6.10 3.06; C 8.01 1.85 1.82; C 7.83 2.74 3.06; C 4.47 5.57 2.20; C 4.76 6.93 2.83"}}, {"copies": 7, "per_nm²": 6.9, "each_further_copy_eV": {"rev-vdW-DF2": 1.69, "r²SCAN+rVV10": 1.77, "optB88-vdW": 1.64, "RPBE": 2.83, "range": "1.19 eV, 60% of their mean size (0.13 eV without RPBE)", "signs": "agree"}, "mean_of_all_copies_eV": {"rev-vdW-DF2": 1.04, "r²SCAN+rVV10": 1.04, "optB88-vdW": 1.05, "RPBE": 2.07}, "in_rev-vdW-DF2": {"copies_by_their_bonds": {"C to 1 Ru": 2, "C to 2 Ru; H to 1 Ru": 2, "C to 3 Ru; H to 1 Ru": 2, "C to 1 Ru; H to 1 Ru": 1}, "bonds_to_the_slab_Å": {"C–Ru": "2.13 to 2.52", "H–Ru": "1.85 to 1.99"}, "to_the_nearest_other_copy_Å": "3.26 to 3.46", "mean_bader_charge_e": -0.29, "work_function_eV": 3.77, "largest_move_of_a_slab_atom_Å": 0.09, "structure_Å": "C 7.76 2.89 2.21; C 8.31 3.79 3.31; C 3.69 2.27 1.82; C 2.88 2.35 3.13; C 0.15 4.93 1.78; C 0.55 5.53 3.13; C 10.53 0.83 1.97; C 10.03 -0.03 3.13; C 1.19 8.78 1.77; C 0.87 9.38 3.16; C 3.85 5.59 2.22; C 4.88 5.25 3.29; C -3.79 7.14 1.76; C -3.01 7.61 3.00"}}, {"copies": 8, "per_nm²": 7.9, "each_further_copy_eV": {"rev-vdW-DF2": 2.35, "r²SCAN+rVV10": 2.39, "optB88-vdW": 2.34, "RPBE": 3.86, "range": "1.52 eV, 56% of their mean size (0.05 eV without RPBE)", "signs": "agree"}, "mean_of_all_copies_eV": {"rev-vdW-DF2": 1.2, "r²SCAN+rVV10": 1.21, "optB88-vdW": 1.21, "RPBE": 2.3}, "in_rev-vdW-DF2": {"copies_by_their_bonds": {"C to 1 Ru": 4, "C to 3 Ru; H to 1 Ru (×2)": 4}, "bonds_to_the_slab_Å": {"C–Ru": "2.15 to 2.48", "H–Ru": "1.88 to 1.95"}, "to_the_nearest_other_copy_Å": "3.13", "mean_bader_charge_e": -0.27, "work_function_eV": 3.82, "largest_move_of_a_slab_atom_Å": 0.1, "structure_Å": "C 5.51 3.09 2.19; C 4.72 2.37 3.27; C 5.50 7.79 2.19; C 4.72 7.07 3.27; C 0.08 3.09 2.19; C -0.70 2.38 3.27; C 0.08 7.78 2.19; C -0.70 7.07 3.27; C 8.06 0.16 1.76; C 7.63 0.46 3.22; C 8.05 4.86 1.76; C 7.63 5.16 3.22; C 2.63 0.16 1.76; C 2.21 0.46 3.21; C 2.64 4.85 1.76; C 2.21 5.15 3.21"}}, {"copies": 9, "per_nm²": 8.8, "each_further_copy_eV": {"rev-vdW-DF2": 3.37, "r²SCAN+rVV10": 3.36, "optB88-vdW": 3.33, "RPBE": 4.9, "range": "1.57 eV, 42% of their mean size (0.04 eV without RPBE)", "signs": "agree"}, "mean_of_all_copies_eV": {"rev-vdW-DF2": 1.44, "r²SCAN+rVV10": 1.45, "optB88-vdW": 1.45, "RPBE": 2.59}, "in_rev-vdW-DF2": {"copies_by_their_bonds": {"C to 2 Ru; H to 1 Ru": 4, "C to 1 Ru": 4, "C to 3 Ru; H to 1 Ru": 1}, "bonds_to_the_slab_Å": {"C–Ru": "2.14 to 2.53", "H–Ru": "1.88 to 1.96"}, "to_the_nearest_other_copy_Å": "3.14 to 3.26", "mean_bader_charge_e": -0.27, "work_function_eV": 3.85, "largest_move_of_a_slab_atom_Å": 0.11, "structure_Å": "C 4.22 2.13 1.79; C 4.07 1.61 3.23; C 4.23 8.19 1.95; C 4.46 7.61 3.35; C 2.50 5.41 1.94; C 2.22 4.64 3.23; C -0.99 5.36 2.18; C -1.42 4.40 3.29; C 0.87 1.98 1.92; C 0.41 1.40 3.27; C 6.48 5.46 2.16; C 5.90 4.54 3.22; C 7.99 1.72 1.77; C 7.60 1.37 3.22; C -3.11 8.34 2.21; C -2.71 7.79 3.59; C 0.27 8.40 2.14; C 0.82 7.77 3.41"}}, {"copies": 10, "per_nm²": 9.8, "each_further_copy_eV": {"rev-vdW-DF2": 5.75, "r²SCAN+rVV10": 5.79, "optB88-vdW": 5.91, "RPBE": 7.48, "range": "1.73 eV, 28% of their mean size (0.16 eV without RPBE)", "signs": "agree"}, "mean_of_all_copies_eV": {"rev-vdW-DF2": 1.87, "r²SCAN+rVV10": 1.88, "optB88-vdW": 1.89, "RPBE": 3.08}, "in_rev-vdW-DF2": {"copies_by_their_bonds": {"C to 2 Ru; H to 1 Ru": 5, "C to 1 Ru": 3, "C to 3 Ru; H to 1 Ru (×2)": 1, "C to 2 Ru": 1}, "bonds_to_the_slab_Å": {"C–Ru": "2.12 to 2.47", "H–Ru": "1.79 to 1.91"}, "to_the_nearest_other_copy_Å": "2.57 to 2.94", "mean_bader_charge_e": -0.26, "work_function_eV": 3.6, "largest_move_of_a_slab_atom_Å": 0.33, "structure_Å": "C 3.06 1.80 1.94; C 3.28 1.98 3.46; C 0.02 6.30 1.79; C 0.17 6.62 3.29; C 6.46 5.82 2.24; C 5.66 5.49 3.50; C 3.46 7.57 2.09; C 3.41 8.41 3.38; C -1.34 3.00 1.97; C -1.17 3.85 3.23; C 0.15 0.31 1.85; C 0.42 0.99 3.20; C 6.72 2.93 1.99; C 7.05 2.78 3.47; C 6.30 -0.34 1.94; C 5.66 0.17 3.21; C -2.51 8.13 2.31; C -2.87 7.61 3.70; C 3.44 4.34 1.96; C 2.54 4.64 3.15"}}, {"copies": 11, "per_nm²": 10.8, "each_further_copy_eV": {"rev-vdW-DF2": 6.62, "r²SCAN+rVV10": 6.84, "optB88-vdW": 6.71, "RPBE": 8.28, "range": "1.66 eV, 23% of their mean size (0.22 eV without RPBE)", "signs": "agree"}, "mean_of_all_copies_eV": {"rev-vdW-DF2": 2.3, "r²SCAN+rVV10": 2.33, "optB88-vdW": 2.33, "RPBE": 3.55}, "in_rev-vdW-DF2": {"copies_by_their_bonds": {"C to 1 Ru": 5, "C to 2 Ru; H to 1 Ru": 3, "C to 1 Ru; C to 2 Ru; H to 1 Ru (×2)": 1, "C to 3 Ru; H to 1 Ru (×2)": 1, "C to 1 Ru; H to 1 Ru": 1}, "bonds_to_the_slab_Å": {"C–Ru": "2.11 to 2.46", "H–Ru": "1.82 to 1.99"}, "to_the_nearest_other_copy_Å": "2.61 to 2.86", "mean_bader_charge_e": -0.25, "work_function_eV": 3.82, "largest_move_of_a_slab_atom_Å": 0.34, "structure_Å": "C 4.07 3.49 1.73; C 4.01 4.90 2.21; C 1.22 1.39 2.45; C 1.03 0.74 3.82; C 0.60 7.42 2.33; C 0.07 7.80 3.72; C -1.83 5.77 2.46; C -1.50 5.42 3.92; C 9.26 2.12 1.67; C 9.41 2.68 3.05; C 4.07 8.11 2.03; C 3.81 7.41 3.37; C 3.82 0.36 2.30; C 4.05 1.11 3.62; C 6.64 3.91 1.80; C 6.40 3.77 3.34; C -4.13 7.73 1.98; C -4.17 7.17 3.40; C 6.80 0.80 2.27; C 7.60 0.49 3.54; C 0.95 4.45 1.96; C 1.51 4.32 3.38"}}], "denser_layers": "The search stopped once further copies bound over 3.5 eV more weakly than a lone one on PET-MAD. Beyond 9 in the cell further copies bind over 3.5 eV more weakly than a lone one in rev-vdW-DF2, so those rows are forced packings. A real layer may saturate well before that.", "lower_structures": ["In rev-vdW-DF2, with 10 in the cell, a start in which two copies came within bonding distance ended 4.00 eV a cell lower, so that layer is at best metastable.", "In rev-vdW-DF2, with 11 in the cell, a start in which two copies came within bonding distance ended 5.98 eV a cell lower, so that layer is at best metastable."], "run_times": ["a search for a fragment's layers with the learned potential PET-MAD (141 atoms): 2,943 s on 16 vCPUs (AMD EPYC).", "anneals by molecular dynamics, and relaxations with a learned potential, and not DFT, 10 runs (71 to 141 atoms): 92 to 119 s each on one shared H100.", "relaxations with a learned potential, and not DFT, 10 runs (71 to 141 atoms): 1 to 4 s each on one shared H100.", "rev-vdW-DF2 relaxation of a slab in our DFT code, 43 runs (64 to 141 atoms): 29 to 645 s each on 16 vCPUs (AMD EPYC, Intel Xeon).", "rev-vdW-DF2 single point on a slab in our DFT code, with a search for lower electronic states, 12 runs (64 to 141 atoms): 18 to 358 s each on 16 vCPUs (AMD EPYC).", "r²SCAN+rVV10 single point on a slab in our DFT code, with a search for lower electronic states, 11 runs (64 to 141 atoms): 108 to 192 s each on 16 vCPUs (AMD EPYC).", "optB88-vdW single point on a slab in our DFT code, with a search for lower electronic states, 11 runs (64 to 141 atoms): 35 to 74 s each on 16 vCPUs (AMD EPYC).", "RPBE single point on a slab in our DFT code, with a search for lower electronic states, 11 runs (64 to 141 atoms): 31 to 64 s each on 16 vCPUs (AMD EPYC)."]}